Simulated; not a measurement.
{"formula": "Mg2ZnIn", "space_group": "P4/mmm", "property": "surface energy and work function", "of": {"face": "(1 0 0)", "termination": "half a plane of ZnIn, with 2 Mg at 1.58 Å beneath it as cut"}, "method": {"name": "r²SCAN on a slab", "program": "dft", "known_error": "In our r²SCAN tests, work functions were 0.2 eV too low on average and up to 0.7 (37 faces of 16 crystals), and five elements' mean surface energies within 21% of measurement; compounds' are untested."}, "notes": ["The surface stress is rough: in our test on one face of a metal, it went from 0.8 to 1.9 N/m with the mesh and the thickness.", "The cut leaves half of one plane on each side, and a face that ends in a whole plane can have very different values.", "The slab is bare and stoichiometric. A learned potential (PET-OMat) chose its cut and starting positions, from which r²SCAN relaxed it. A reconstruction may have been missed, and no other thickness was tried."], "values": {"surface_energy_J_per_m2": 0.78, "work_function_eV": 4.0, "tensile_surface_stress_averaged_over_directions_N_per_m": 1.2, "outer_atoms_move_out_from_slab_middle_A": {"Zn": -0.26, "In": 0.01}}, "structure": {"cell": {"a": 3.167, "c": 8.028}, "sites": [["Mg", "2g", 0, 0, 0.2175], ["Zn", "1c", 0.5, 0.5, 0], ["In", "1d", 0.5, 0.5, 0.5]], "relaxed_in": "r²SCAN", "starting_structure": "a calculated one from the Alexandria database", "slab": {"atoms": 40, "thickness_A": 15.8, "surface_cell": {"a": 3.17, "b": 16.06, "gamma": 90.0}}}, "ground_state": {"method": "r²SCAN", "program": "dft", "energy_above_hull_meV_per_atom": 55, "magnetic_order": "none"}, "notes_on_the_results": {"notes": ["The cut breaks 15.7 Mg–In (3.19 Å), 15.7 Mg–Zn (2.84 Å), 7.9 Mg–Mg (3.17 Å), 3.9 In–In (3.17 Å) and 3.9 Zn–Zn (3.17 Å) bonds per nm², for the two new faces together.", "Another cut of this face gives 0.82 J/m², as the mean of its two sides.", "Another cut of this face gives 0.8 J/m²."]}, "run_times": {"this_property": ["The learned potential PET-OMat, first guess at the structure, which DFT may not use (4 atoms): 11 s on 4 vCPUs (AMD EPYC).", "The learned potential PET-OMat, screening and relaxations of candidate slabs, 3 runs (at most 112 atoms): from 32 s (1 face) to 2.8 min (14 faces) on 16 vCPUs (AMD EPYC), summing to 4.2 min.", "r²SCAN relaxation in a fixed cell, 5 runs (cell with vacuum): from 11 s (16 atoms, 72 k-points, 4 steps) to 95 s (40 atoms, 36 k-points, 7 steps) on 16 vCPUs, summing to 4.0 min.", "r²SCAN relaxation in a fixed cell (8 atoms, 144 k-points, cell with vacuum, 4 steps): 36 s on 4 vCPUs (Intel Xeon).", "r²SCAN single point, 6 runs: from 11 s (8 atoms, 1,458 k-points) to 2.2 min (40 atoms, 72 k-points, cell with vacuum) on 16 vCPUs, summing to 4.7 min.", "r²SCAN single point, 5 runs: from 24 s (4 atoms, 2,916 k-points) to 64 s (8 atoms, 1,512 k-points) on 4 vCPUs (Intel Xeon), summing to 3.7 min.", "Together these used 3.8 vCPU-hours.", "These runs were for 6 cuts of its faces together."]}}